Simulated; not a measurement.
{"material": "amorphous SiO₂/largely crystalline HfO₂ with an oxide layer of Tl", "family": "dipole layers between amorphous silica and largely crystalline hafnia", "design": {"dopant": "Tl", "codopant": null, "share": 50}, "added_cations_1e14_per_cm2": {"Tl": 7.26}, "method": "Learned potentials made this structure. NEP89 quenched the two films, and PET-MAD relaxed them, and then, with every mass set to 25 u, melted the middle of the stack at 5000 K, held it at 3200 K for 4.5 ps, cooled it to 1400 K in 9 ps and then to 100 K, and relaxed it. r²SCAN at 500 eV (PAW, Γ point, dipole correction) then relaxed it for up to 12 steps, towards 0.12 eV/Å. Atoms tagged 0 stayed where the potentials put them, and those tagged 2 moved as one body. The undoped stacks' and crystalline oxides' values were calculated beforehand in the DFT code, with the same PAW files. A threshold shift is the vacuum step of a blank, which is the same stack with a layer of HfO₂, less this stack's.", "check_against_measurements": "This method missed its check: for six elements, differences between mean shifts were 0.32 V off, where 0.25 was allowed and predicting no change gives 0.44. That supports a large change's direction, and not its size. The other quantities are unchecked. No measured shift was compared for Tl.", "limits": "There is no silicon channel, gate metal or fixed charge, and the layer was put at the interface by hand. The potentials have no explicit long-range electrostatics. PET-MAD's energies favour large dipoles more than r²SCAN's do, so it probably exaggerates differences between layers. The slab's free faces can set its gap. The melt's height is fixed by an assumed volume for each oxide, which the added thickness mostly repeats.", "note": "This is one small glass. Its step scatters from glass to glass by 0.6 to 1.2 V, depending on the layer, so only the mean of many is a prediction. A state's shares are as the DFT code divides it among the atoms, and another division would give other shares.", "zero_of_the_shifts": "The blank only adds HfO₂ to HfO₂, which should shift nothing, yet its vacuum step lies 0.26 ± 0.05 V from that of the stack with no layer, for an unknown cause. So the zero of these shifts is unsure by about that much, and those from the blank were mostly more negative than the measured ones.", "threshold_shift_of_all_cells_V": {"mean": -1.111, "standard_error": 0.082, "cells": 122, "mean_from_the_stack_with_no_layer": -0.859}, "r2SCAN": {"vacuum_step_hafnia_less_silica_eV": 0.651, "slab_gap_eV": 2.421, "highest_filled_state_shares": {"O": 0.52, "Si": 0.01, "Hf": 0.02, "Tl": 0.45}, "lowest_empty_state_shares": {"O": 0.23, "Si": 0.01, "Hf": 0.04, "Tl": 0.72}, "threshold_shift_V": -1.385, "largest_force_left_eV_per_angstrom": 0.089, "dopants": {"Tl": {"effective_coordination_number": 2.41, "oxygen_bond_angstrom": 2.422, "share_of_its_oxygens_on_Si": 0.21, "share_of_its_oxygens_on_Hf": 0.79}}, "Si_O_Si_bridges": 46, "oxygens_on_one_Si": 3, "O_O_bonds": 0}, "structure_from_the_learned_potentials": {"cell_angstrom": [10.5, 10.5, 29.0], "elements": "O O Si O O O O O O O Si O O O Si Si O O Si Si O O Si Si O O Si O Si Si O Si Si Si Si Si O Si Si O Si O Si O O O O O Si O O O O O O Si O O O O O O O Si O O Si O O O O O O Hf Hf Hf O O O Hf O O O O O Hf O O O Hf Hf Hf O O O Hf O O O O O Hf O O O O O O O Hf O O O O Hf O Hf O O Hf Hf O O O Hf O O O O O Hf O Hf Hf Hf Hf O Hf O O O Hf O Hf Tl O Tl O Tl O O Tl Tl Tl Tl Tl", "tags": "101000101101001011110110100000111000111111111010111100001000001000010111221122212111221111121222212112122121221211111212211122222221111211122221111111111111", "positions_angstrom": [[8.591, 8.874, 9.956], [10.096, 2.97, 6.021], [1.089, 9.969, 11.18], [10.276, 7.886, 8.144], [8.275, 9.634, 7.5], [0.673, 5.413, 7.262], [8.477, 5.117, 10.206], [6.567, 9.819, 5.356], [1.004, 6.179, 9.667], [1.023, 1.038, 11.647], [7.968, 6.648, 6.37], [2.544, 9.313, 11.552], [10.433, 0.871, 7.565], [6.603, 4.826, 8.362], [6.274, 7.663, 11.695], [10.237, 1.318, 6.01], [4.393, 4.228, 13.091], [9.665, 2.385, 12.862], [8.255, 1.821, 12.085], [1.056, 5.435, 11.072], [8.426, 7.992, 5.514], [5.606, 6.579, 12.681], [5.872, 4.93, 12.725], [3.906, 7.888, 7.92], [0.32, 6.085, 12.276], [9.047, 0.356, 5.386], [1.273, 0.52, 8.396], [5.052, 3.951, 6.54], [8.095, 9.594, 5.888], [8.754, 8.41, 8.452], [6.128, 4.539, 11.127], [3.964, 9.354, 10.697], [3.5, 1.802, 9.76], [2.573, 0.771, 5.856], [4.541, 2.48, 6.991], [5.128, 10.182, 6.021], [4.088, 0.346, 10.119], [0.58, 2.518, 12.131], [8.784, 9.211, 11.514], [7.715, 8.234, 12.262], [6.871, 5.359, 9.921], [5.231, 8.922, 11.604], [3.186, 3.794, 12.134], [3.608, 2.644, 11.11], [2.618, 5.069, 11.315], [2.347, 10.496, 7.292], [6.955, 2.144, 12.849], [4.578, 6.407, 7.771], [9.268, 3.736, 9.976], [0.271, 3.774, 10.876], [6.515, 6.923, 10.252], [8.52, 2.456, 10.561], [7.896, 7.128, 7.939], [5.435, 1.147, 6.703], [3.135, 2.264, 6.195], [9.962, 4.317, 6.983], [8.458, 0.229, 11.84], [4.354, 2.448, 8.597], [2.32, 7.533, 7.681], [6.473, 6.124, 6.012], [8.878, 5.3, 6.26], [1.109, 0.936, 5.176], [3.964, 8.354, 9.451], [0.96, 6.769, 8.156], [9.624, 3.639, 8.43], [4.681, 8.892, 6.906], [5.628, 5.337, 7.163], [1.964, 1.762, 9.195], [3.78, 10.468, 5.097], [10.404, 9.079, 11.858], [1.836, 3.19, 12.909], [0.938, 9.947, 9.566], [5.734, 5.671, 21.893], [6.989, 2.169, 23.474], [8.508, 3.912, 18.388], [5.957, 2.166, 19.769], [8.457, 5.673, 22.079], [5.735, 2.17, 21.892], [5.697, 0.42, 23.849], [3.231, 7.379, 18.698], [5.695, 7.426, 23.848], [4.547, 5.678, 18.305], [2.073, 5.643, 18.218], [9.776, 5.728, 18.221], [0.442, 3.922, 23.84], [9.574, 7.422, 22.367], [4.434, 9.129, 18.284], [9.824, 7.423, 20.175], [7.068, 3.913, 19.958], [3.346, 0.545, 18.287], [8.502, 0.438, 18.745], [6.991, 9.168, 23.474], [7.257, 5.587, 18.121], [3.21, 2.172, 22.088], [5.738, 9.166, 21.891], [9.572, 3.921, 22.366], [0.443, 0.421, 23.841], [7.355, 2.08, 18.233], [8.459, 9.17, 22.08], [4.569, 3.927, 20.265], [7.106, 0.42, 20.177], [4.321, 7.424, 22.378], [1.815, 0.361, 19.653], [8.139, 7.42, 23.897], [2.884, 3.922, 23.9], [4.578, 7.429, 20.26], [5.696, 3.924, 23.849], [1.843, 3.934, 20.132], [8.136, 3.922, 23.893], [1.734, 9.17, 23.474], [9.823, 3.899, 20.121], [0.442, 7.421, 23.841], [7.059, 7.468, 19.797], [2.056, 2.4, 18.132], [5.992, 5.669, 19.753], [9.861, 0.414, 20.272], [0.724, 2.166, 19.734], [0.485, 5.666, 21.884], [8.087, 7.475, 16.347], [1.735, 5.669, 23.473], [6.991, 5.672, 23.474], [1.862, 7.382, 20.15], [4.582, 0.445, 20.172], [9.87, 2.034, 18.228], [9.572, 0.422, 22.368], [3.207, 9.174, 22.088], [2.883, 0.422, 23.903], [3.208, 5.673, 22.087], [0.482, 2.169, 21.886], [8.138, 0.42, 23.896], [4.323, 0.422, 22.38], [9.726, 9.235, 18.254], [8.49, 7.406, 18.318], [0.666, 9.09, 19.712], [5.877, 9.219, 19.739], [4.324, 3.924, 22.377], [4.559, 2.26, 18.26], [3.256, 3.968, 18.717], [1.861, 8.742, 18.028], [0.484, 9.167, 21.886], [8.455, 2.171, 22.08], [1.736, 2.171, 23.472], [2.882, 7.422, 23.901], [0.628, 5.67, 19.746], [4.124, 0.828, 14.428], [6.919, 4.724, 13.893], [9.309, 5.736, 15.129], [7.201, 9.433, 18.117], [6.806, 2.658, 15.247], [3.002, 0.344, 16.369], [8.669, 3.819, 16.361], [5.924, 6.018, 15.996], [0.407, 2.674, 16.016], [0.882, 9.653, 16.077], [6.649, 9.256, 15.786], [1.52, 7.191, 13.876]]}, "structure_after_r2SCAN": {"cell_angstrom": [10.5, 10.5, 29.0], "elements": "O O Si O O O O O O O Si O O O Si Si O O Si Si O O Si Si O O Si O Si Si O Si Si Si Si Si O Si Si O Si O Si O O O O O Si O O O O O O Si O O O O O O O Si O O Si O O O O O O Hf Hf Hf O O O Hf O O O O O Hf O O O Hf Hf Hf O O O Hf O O O O O Hf O O O O O O O Hf O O O O Hf O Hf O O Hf Hf O O O Hf O O O O O Hf O Hf Hf Hf Hf O Hf O O O Hf O Hf Tl O Tl O Tl O O Tl Tl Tl Tl Tl", "tags": "101000101101001011110110100000111000111111111010111100001000001000010111221122212111221111121222212112122121221211111212211122222221111211122221111111111111", "positions_angstrom": [[8.578, 8.894, 9.942], [10.096, 2.97, 6.021], [1.084, 9.962, 11.181], [10.276, 7.886, 8.144], [8.275, 9.634, 7.5], [0.673, 5.413, 7.262], [8.46, 5.112, 10.2], [6.567, 9.819, 5.356], [0.95, 6.203, 9.675], [1.0, 1.037, 11.638], [7.968, 6.648, 6.37], [2.547, 9.327, 11.541], [10.433, 0.871, 7.565], [6.603, 4.826, 8.362], [6.273, 7.685, 11.672], [10.237, 1.318, 6.01], [4.316, 4.278, 13.041], [9.625, 2.397, 12.83], [8.223, 1.817, 12.072], [1.034, 5.45, 11.079], [8.426, 7.992, 5.514], [5.582, 6.61, 12.646], [5.798, 4.965, 12.702], [3.906, 7.888, 7.92], [0.311, 6.032, 12.318], [9.047, 0.356, 5.386], [1.273, 0.52, 8.396], [5.052, 3.951, 6.54], [8.095, 9.594, 5.888], [8.754, 8.41, 8.452], [6.086, 4.559, 11.109], [3.957, 9.36, 10.689], [3.49, 1.796, 9.754], [2.573, 0.771, 5.856], [4.541, 2.48, 6.991], [5.128, 10.182, 6.021], [4.07, 0.332, 10.058], [0.541, 2.518, 12.11], [8.786, 9.216, 11.507], [7.716, 8.23, 12.24], [6.858, 5.368, 9.924], [5.249, 8.953, 11.563], [3.136, 3.786, 12.094], [3.594, 2.611, 11.115], [2.587, 5.024, 11.214], [2.347, 10.496, 7.292], [6.902, 2.122, 12.804], [4.578, 6.407, 7.771], [9.247, 3.729, 9.976], [0.239, 3.766, 10.856], [6.518, 6.938, 10.229], [8.487, 2.45, 10.539], [7.896, 7.128, 7.939], [5.435, 1.147, 6.703], [3.135, 2.264, 6.195], [9.962, 4.317, 6.983], [8.46, 0.231, 11.828], [4.354, 2.448, 8.597], [2.32, 7.533, 7.681], [6.473, 6.124, 6.012], [8.878, 5.3, 6.26], [1.109, 0.936, 5.176], [3.957, 8.345, 9.448], [0.96, 6.769, 8.156], [9.624, 3.639, 8.43], [4.681, 8.892, 6.906], [5.628, 5.337, 7.163], [1.956, 1.777, 9.171], [3.78, 10.468, 5.097], [10.396, 9.071, 11.832], [1.79, 3.206, 12.886], [0.948, 9.948, 9.558], [4.679, 5.403, 21.906], [5.934, 1.901, 23.488], [7.495, 3.628, 18.435], [4.909, 1.894, 19.772], [7.402, 5.405, 22.093], [4.68, 1.902, 21.906], [4.642, 0.152, 23.862], [2.209, 7.114, 18.718], [4.64, 7.158, 23.862], [3.527, 5.413, 18.289], [1.046, 5.388, 18.227], [8.764, 5.474, 18.265], [-0.613, 3.654, 23.854], [8.519, 7.153, 22.381], [3.433, 8.847, 18.292], [8.772, 7.182, 20.178], [6.025, 3.637, 19.973], [2.282, 0.228, 18.354], [7.464, 0.163, 18.755], [5.936, 8.9, 23.488], [6.249, 5.32, 18.151], [2.155, 1.904, 22.102], [4.683, 8.898, 21.904], [8.517, 3.653, 22.38], [-0.612, 0.153, 23.855], [6.321, 1.818, 18.234], [7.404, 8.902, 22.094], [3.524, 3.661, 20.26], [6.055, 0.146, 20.167], [3.266, 7.156, 22.392], [0.774, 0.113, 19.734], [7.084, 7.151, 23.911], [1.829, 3.653, 23.914], [3.529, 7.151, 20.266], [4.641, 3.656, 23.863], [0.809, 3.672, 20.133], [7.082, 3.653, 23.906], [0.679, 8.902, 23.487], [8.785, 3.625, 20.132], [-0.613, 7.153, 23.855], [6.015, 7.184, 19.838], [1.007, 2.116, 18.149], [4.944, 5.388, 19.775], [8.806, 0.137, 20.282], [-0.318, 1.904, 19.766], [-0.57, 5.397, 21.898], [7.178, 7.146, 16.364], [0.68, 5.401, 23.486], [5.936, 5.403, 23.487], [0.813, 7.126, 20.146], [3.531, 0.163, 20.172], [8.836, 1.742, 18.253], [8.518, 0.154, 22.382], [2.152, 8.906, 22.102], [1.828, 0.154, 23.917], [2.153, 5.405, 22.1], [-0.573, 1.901, 21.9], [7.084, 0.152, 23.909], [3.268, 0.154, 22.393], [8.73, 8.983, 18.238], [7.476, 7.144, 18.398], [-0.375, 8.848, 19.745], [4.849, 8.937, 19.759], [3.269, 3.656, 22.39], [3.506, 1.962, 18.27], [2.218, 3.692, 18.719], [0.89, 8.576, 18.087], [-0.571, 8.898, 21.9], [7.4, 1.902, 22.093], [0.681, 1.903, 23.486], [1.827, 7.153, 23.915], [-0.387, 5.409, 19.77], [3.233, 0.615, 14.639], [6.768, 4.677, 13.904], [8.644, 5.518, 15.359], [6.206, 9.103, 18.138], [6.126, 2.515, 15.053], [1.974, 0.05, 16.397], [7.82, 3.587, 16.417], [5.097, 5.671, 16.04], [-0.58, 2.24, 16.074], [-0.056, 9.209, 16.049], [5.886, 8.96, 15.749], [1.121, 6.443, 14.454]]}, "run_times": ["melt and quench of 2 cells with the learned potential PET-MAD, 64 runs (156 atoms): 1,839 to 5,260 s each on 4 vCPUs (AMD EPYC, Intel Xeon).", "r²SCAN relaxation, 122 runs (156 atoms): 89 to 1,435 s each on 16 vCPUs (AMD EPYC, Intel Xeon).", "HSE06 single point, 4 runs (156 atoms): 441 to 870 s each on 16 vCPUs (AMD EPYC, Intel Xeon)."]}